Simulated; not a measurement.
{"formula": "V2WMo3", "space_group": "Cmmm", "property": "electric field gradients and quadrupole couplings", "method": {"name": "r²SCAN", "program": "dft", "known_error": "In our tests on 74 crystals, 83 quadrupole couplings of various elements lay typically 10% from the measured ones, and within 25% four times in five, though small ones can be far off."}, "notes": ["The gradients are for atoms at rest. Vzz is the tensor's principal value of largest size. A coupling is the size of eQVzz/h, for the isotope's tabulated quadrupole moment Q (Stone, IAEA, INDC(NDS)-0833, 2021). A site's number counts its element's sites in the structure's order.", "Spin–orbit coupling is left out, which can move the gradients at and beside W. In our tests it moved some heavy elements' by next to nothing, and Bi's in Bi₂Se₃ by over half.", "We haven't compared a gradient at W with measurement, so the known error doesn't cover it."], "caution": "Some of these results are doubtful; see the notes after them.", "values": {"sites": {"V": {"Vzz_1e21_V_per_m2": 0.24, "asymmetry": 0.44, "Vzz_axis": "along c", "isotope": "51V", "quadrupole_coupling_size_MHz": 0.306, "highest_NQR_line_MHz": 0.064}, "W": {"Vzz_1e21_V_per_m2": -1.29, "asymmetry": 0.68}, "Mo1": {"Vzz_1e21_V_per_m2": -0.77, "asymmetry": 0.08, "isotope": "95Mo", "quadrupole_coupling_size_MHz": 0.41, "highest_NQR_line_MHz": 0.123}, "Mo2": {"Vzz_1e21_V_per_m2": 0.54, "asymmetry": 0.39, "isotope": "95Mo", "quadrupole_coupling_size_MHz": 0.288, "highest_NQR_line_MHz": 0.084}}}, "structure": {"cell": {"a": 4.403, "b": 9.296, "c": 4.352}, "sites": [["V", "4i", 0, 0.3338, 0], ["W", "2a", 0, 0, 0], ["Mo", "2c", 0.5, 0, 0.5], ["Mo", "4j", 0, 0.1683, 0.5]], "relaxed_in": "r²SCAN", "starting_structure": "a calculated one from the Alexandria database"}, "ground_state": {"method": "r²SCAN", "program": "dft", "energy_above_hull_meV_per_atom": 21, "magnetic_order": "none"}, "notes_on_the_results": {"notes": ["At V, a coarser mesh of k-points changes the gradient by 14%.", "By Löwdin's projections, V's d orbitals hold 3.90 electrons, and dxy + dx²−y² − (dxz + dyz)/2 − dz² is +0.02, with z along the axis of Vzz. These counts move charge from anions to cations, so they compare only between sites with like neighbours, and to about 0.03 electron. A positive imbalance makes Vzz more positive, but uneven p orbitals, which aren't counted, often outweigh it.", "At W, Mo1 and Mo2, a coarser mesh of k-points may change the gradient by up to a quarter, or by 0.04 × 10²¹ V/m² where it is small."]}, "run_times": {"this_property": ["r²SCAN single point with electric field gradients (6 atoms, 4,500 k-points): 18 s on 16 vCPUs (AMD EPYC).", "r²SCAN single point with electric field gradients (6 atoms, 2,200 k-points): 29 s on 4 vCPUs (AMD EPYC).", "r²SCAN single point (6 atoms, 972 k-points): 22 s on 4 vCPUs (AMD EPYC).", "Together these used 8.2 vCPU-minutes."]}}